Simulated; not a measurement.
{"material": "CaPdCd2", "space_group": "Pnma (62)", "method": "Plane-wave PAW DFT in our DFT code, on a perfect, fully ordered crystal, which may really be disordered, or stable only at another pressure or temperature. The main method, r²SCAN, relaxed it at 0 K within its space group, and searched its primitive cell for a lower electronic or magnetic state. Its Fermi surface is in r²SCAN, PBEsol, LAK (the meta-GGA of Lebeda, Aschebrock and Kümmel), HSE06 and r²SCAN with spin–orbit coupling, all from that structure and any moments, with no further search. Spin–orbit coupling is left out unless it's named. The interpolated bands were cut into sheets at a row of energies, for a thermal mean at 295 K, and Chambers's formula was summed over the electrons' semiclassical orbits on them, without magnetic breakdown. Except in any section on phonons, the scattering isn't calculated. Every state is assumed to have either the same mean free path λ or the same relaxation time, whose size then cancels from the weak-field Hall coefficient. In r²SCAN, PBEsol, LAK, HSE06 and r²SCAN with spin–orbit coupling the sheets are the program's coarser ones, since the run with the usual ones failed. The Hall tensors for assumed scattering in r²SCAN, PBEsol, LAK, HSE06 and r²SCAN with spin–orbit coupling, at 295 K, and any bands' parts of them, come instead from further runs, in which our own code summed the weak-field limit of Chambers's formula over the sheets' triangles, with no orbits. Those sheets were cut at the usual accuracy, though in PBEsol, LAK, HSE06 and r²SCAN with spin–orbit coupling without the program's optional refinement.", "definitions": "The Hall tensor R is that of E = (R B) × J, and is negative for electrons. Its mean is a third of its trace. The Hall density is 1/|eR|, from that mean, and counts the carriers only for a single round pocket. ρλ is the resistivity times an equal path, and its mean is that of the mean conductivity. The Hall mobility is the size of the mean R over the mean resistivity, so in an anisotropic metal it mixes directions. It's left out where the anisotropy is extreme, or puts it above the mobility for every choice of axes. The ballistic conductance is per area of the named plane. x lies along a, y in the plane of a and b, and z at right angles to both.", "tests": "Our tests, as shares of a Hall tensor's largest component (or of 0.5e-10 m³/C, if that is more), for assumed scattering: in the main method, finer meshes and sheets moved about 4,000 metals' tensors at 0 K by a median 0.3%, about one in 100 by over 10%, and the worst by 56%. Our own sum over the triangles stands in for the orbits where the usual sheets failed, where ρλ differs over tenfold between directions, or where the tensors at 0 and 295 K lie very far apart. In PBEsol, VASP with BoltzTraP2 repeated 131 cells of up to 8 atoms within a median 2.5% for equal paths and 5% for equal times, though a tenth were over about 20% off, and the worst 73%. The finer settings moved the mean transverse magnetoresistance at 100 T nm by a median 0.3% of itself and up to 20%, where it's over 0.001%. HSE06's k-mesh is twice as coarse as the others', and neither it nor the phonons' meshes were tested.", "lab_check": "Our Hall coefficients missed their lab check, which was fixed beforehand for equal paths. In 15 nonmagnetic compounds at room temperature, two of them silicides and none an aluminide, the main method's differed from the measured ones by a median 59%, with one sign wrong, and 5 of 14 elements' signs were wrong too. For equal times the compounds' differed by 57%, with no sign wrong. With the phonons' own scattering they differed by 39%, with no sign wrong, in the 14 that gave a value. Most of the measurements are of films or were read off figures, and three doubtful ones were left out. Other studies of three of our worst misses, which we looked for only afterwards, differ from those used by up to tenfold and lie nearer to ours, so these figures may overstate our errors up to twofold.", "doubts": ["Some of these results are doubtful; see the notes after them."], "with_the_phonons'_scattering": "Its phonons weren't calculated, so its stability is unchecked too.", "Hall_coefficient_at_295_K_for_assumed_scattering_1e-10_m3_C": {"r²SCAN": {"equal_mean_free_paths": {"field along a": -0.251, "field along b": -0.695, "field along c": 4.12, "mean": 1.06}, "equal_relaxation_times": {"field along a": -2.73, "field along b": -0.961, "field along c": 2.52, "mean": -0.389}}, "PBEsol": {"equal_mean_free_paths": {"field along a": -0.117, "field along b": -1.14, "field along c": 4.07, "mean": 0.934}, "equal_relaxation_times": {"field along a": -2.52, "field along b": -1.38, "field along c": 2.63, "mean": -0.427}}, "LAK": {"equal_mean_free_paths": {"field along a": -0.184, "field along b": 0.129, "field along c": 3.56, "mean": 1.17}, "equal_relaxation_times": {"field along a": -2.79, "field along b": 0.029, "field along c": 2.08, "mean": -0.229}}, "HSE06": {"equal_mean_free_paths": {"field along a": -0.089, "field along b": -0.344, "field along c": 3.84, "mean": 1.14}, "equal_relaxation_times": {"field along a": -3.15, "field along b": -1.01, "field along c": 2.0, "mean": -0.722}}, "r²SCAN with spin–orbit coupling": {"equal_mean_free_paths": {"field along a": -0.425, "field along b": -0.906, "field along c": 3.72, "mean": 0.797}, "equal_relaxation_times": {"field along a": -3.11, "field along b": -1.27, "field along c": 2.33, "mean": -0.685}}}, "its_mean_for_equal_paths": {"sign": "All 5 methods with a value have it positive, though they share that assumption.", "range_across_methods_1e-10_m3_C": 0.373, "as_percent_of_their_mean_size": 37.0, "equal_times_give_the_opposite_sign_in": ["r²SCAN", "PBEsol", "LAK", "HSE06", "r²SCAN with spin–orbit coupling"]}, "by_band_in_r²SCAN_for_equal_paths": {"about": "The bands near the Fermi level, upwards in energy, but for those with next to no part. Two that a screw axis sticks together on a face of the zone count as one.", "bands": [{"percent_of_the_conductivity": 1.6, "part_of_the_mean_Hall_coefficient_1e-10_m3_C": 0.576}, {"percent_of_the_conductivity": 59.7, "part_of_the_mean_Hall_coefficient_1e-10_m3_C": 4.14}, {"percent_of_the_conductivity": 38.8, "part_of_the_mean_Hall_coefficient_1e-10_m3_C": -3.65}]}, "magnetoresistance": {"about": "The rise of the resistivity in a field, in % and to no finer than 0.001, for equal paths. It depends only on the field times the path. A mean is over fields and currents along x, y and z. These values have no lab check.", "transverse_mean": {"r²SCAN": {"100 T nm": 4.5, "1000 T nm": 87.0}, "PBEsol": {"100 T nm": 4.6, "1000 T nm": 87.0}, "LAK": {"100 T nm": 4.7, "1000 T nm": 87.0}, "HSE06": {"100 T nm": 4.6, "1000 T nm": 85.0}, "r²SCAN with spin–orbit coupling": {"100 T nm": 6.0, "1000 T nm": 110.0}}, "longitudinal_mean": {"r²SCAN": {"100 T nm": 2.1, "1000 T nm": 35.0}, "PBEsol": {"100 T nm": 2.1, "1000 T nm": 36.0}, "LAK": {"100 T nm": 2.3, "1000 T nm": 35.0}, "HSE06": {"100 T nm": 2.2, "1000 T nm": 35.0}, "r²SCAN with spin–orbit coupling": {"100 T nm": 1.9, "1000 T nm": 27.0}}, "in_r²SCAN_at_100_T_nm": {"field along x": {"current along x": 2.0, "current along y": 5.3, "current along z": 4.1}, "field along y": {"current along x": 2.8, "current along y": 2.0, "current along z": 3.9}, "field along z": {"current along x": 4.3, "current along y": 6.6, "current along z": 2.4}}}, "Fermi_surface": {"r²SCAN": {"rho_lambda_1e-16_ohm_m2": {"along a": 16.7, "along b": 13.7, "along c": 19.3, "mean": 16.2}, "mean_speed_1e5_m_s": 5.87, "ballistic_conductance_1e15_S_m2": {"(001)": 0.419, "(100)": 0.445, "(010)": 0.512, "(110)": 0.489, "(101)": 0.431, "(011)": 0.442, "(111)": 0.452}}, "PBEsol": {"rho_lambda_1e-16_ohm_m2": {"along a": 16.4, "along b": 14.1, "along c": 18.7, "mean": 16.2}, "mean_speed_1e5_m_s": 5.66, "ballistic_conductance_1e15_S_m2": {"(001)": 0.428, "(100)": 0.452, "(010)": 0.504, "(110)": 0.488, "(101)": 0.437, "(011)": 0.445, "(111)": 0.454}}, "LAK": {"rho_lambda_1e-16_ohm_m2": {"along a": 15.8, "along b": 13.9, "along c": 19.4, "mean": 16.1}, "mean_speed_1e5_m_s": 6.06, "ballistic_conductance_1e15_S_m2": {"(001)": 0.419, "(100)": 0.462, "(010)": 0.51, "(110)": 0.497, "(101)": 0.437, "(011)": 0.439, "(111)": 0.456}}, "HSE06": {"rho_lambda_1e-16_ohm_m2": {"along a": 15.9, "along b": 13.7, "along c": 18.9, "mean": 15.9}, "mean_speed_1e5_m_s": 6.84, "ballistic_conductance_1e15_S_m2": {"(001)": 0.427, "(100)": 0.461, "(010)": 0.514, "(110)": 0.501, "(101)": 0.441, "(011)": 0.45, "(111)": 0.462}}, "r²SCAN with spin–orbit coupling": {"rho_lambda_1e-16_ohm_m2": {"along a": 17.1, "along b": 14.1, "along c": 19.6, "mean": 16.6}, "mean_speed_1e5_m_s": 5.74, "ballistic_conductance_1e15_S_m2": {"(001)": 0.41, "(100)": 0.434, "(010)": 0.499, "(110)": 0.478, "(101)": 0.422, "(011)": 0.432, "(111)": 0.442}}}, "at_0_K": {"Hall_coefficient_1e-10_m3_C": {"r²SCAN": {"equal_mean_free_paths": {"field along a": 0.365, "field along b": -1.62, "field along c": 5.02, "mean": 1.26}, "equal_relaxation_times": {"field along a": -2.68, "field along b": -1.25, "field along c": 2.73, "mean": -0.404}}}, "largest_change_of_a_component_with_finer_meshes_and_sheets_in_r²SCAN": {"equal_mean_free_paths": {"1e-10_m3_C": 0.012, "percent_of_the_largest_component": 0.2}, "equal_relaxation_times": {"1e-10_m3_C": 0.013, "percent_of_the_largest_component": 0.5}}}, "copper_calculated_likewise": {"Hall_coefficient_at_295_K_1e-10_m3_C": {"with_the_phonons'_scattering": {"r²SCAN": -0.399, "PBEsol": -0.389, "RPBE": -0.477}, "equal_mean_free_paths": {"r²SCAN": -0.357, "PBEsol": -0.358, "LAK": -0.35, "HSE06": -0.375}, "equal_relaxation_times": {"r²SCAN": -0.452, "PBEsol": -0.453, "LAK": -0.444, "HSE06": -0.472}}, "transverse_magnetoresistance_at_100_T_nm_percent": {"r²SCAN": 0.027, "PBEsol": 0.027, "LAK": 0.027, "HSE06": 0.028}}, "structure_in_r²SCAN": {"conventional_cell": {"lengths_A": [7.9743, 8.0928, 5.5378], "angles_deg": [90.0, 90.0, 90.0]}, "primitive_vectors_A": [[7.9743, 0.0, 0.0], [0.0, 8.0928, 0.0], [0.0, 0.0, 5.5378]], "fractional_sites": [["Ca", 0.0349, 0.25, 0.1005], ["Ca", 0.4651, 0.75, 0.6005], ["Ca", 0.9651, 0.75, 0.8995], ["Ca", 0.5349, 0.25, 0.3995], ["Pd", 0.3787, 0.25, 0.8803], ["Pd", 0.1213, 0.75, 0.3803], ["Pd", 0.6213, 0.75, 0.1197], ["Pd", 0.8787, 0.25, 0.6197], ["Cd", 0.1724, 0.0557, 0.5932], ["Cd", 0.3276, 0.9443, 0.0932], ["Cd", 0.8276, 0.5557, 0.4068], ["Cd", 0.6724, 0.4443, 0.9068], ["Cd", 0.8276, 0.9443, 0.4068], ["Cd", 0.6724, 0.0557, 0.9068], ["Cd", 0.1724, 0.4443, 0.5932], ["Cd", 0.3276, 0.5557, 0.0932]]}, "notes_on_the_results": {"doubts": ["In HSE06 the program warned of a possible lower state, with a gap or unpaired spins, though true metals can get that warning too. None was searched for.", "The mean Hall coefficient's sign depends on the scattering: r²SCAN's for equal paths is the opposite of that for equal times, and so may be wrong.", "In r²SCAN its bands' parts of the mean Hall coefficient for equal paths nearly cancel, so unequal scattering could change even its sign."]}, "run_times": ["r²SCAN relaxation of the crystal, with a search for lower electronic states, in our DFT code (16 atoms): 792 s on 32 vCPUs (Intel Xeon).", "r²SCAN Fermi sheets at 295 K, with their orbits in a magnetic field, in our DFT code, in which at least one calculation stopped for want of memory: 144 s on 16 vCPUs (AMD EPYC 9R45).", "r²SCAN Fermi sheets at 295 K, with their orbits in a magnetic field, in our DFT code (16 atoms): 262 s on 16 vCPUs (Intel Xeon).", "r²SCAN Fermi sheets at 0 K, with their orbits in a magnetic field, in our DFT code, 2 runs (16 atoms): 80 to 223 s each on 16 vCPUs (AMD EPYC, Intel Xeon).", "PBEsol Fermi sheets at 295 K, with their orbits in a magnetic field, in our DFT code, in which at least one calculation stopped for want of memory: 211 s on 16 vCPUs (AMD EPYC).", "PBEsol Fermi sheets at 295 K, with their orbits in a magnetic field, in our DFT code (16 atoms): 210 s on 16 vCPUs (Intel Xeon).", "LAK Fermi sheets at 295 K, with their orbits in a magnetic field, in our DFT code, in which at least one calculation stopped for want of memory: 433 s on 16 vCPUs (AMD EPYC 9755).", "LAK Fermi sheets at 295 K, with their orbits in a magnetic field, in our DFT code (16 atoms): 154 s on 16 vCPUs (AMD EPYC).", "HSE06 Fermi sheets at 295 K, with their orbits in a magnetic field, in our DFT code, in which at least one calculation stopped for want of memory: 454 s on 16 vCPUs (AMD EPYC).", "HSE06 Fermi sheets at 295 K, with their orbits in a magnetic field, in our DFT code (16 atoms): 166 s on 16 vCPUs (Intel Xeon).", "r²SCAN with spin–orbit coupling Fermi sheets at 295 K, with their orbits in a magnetic field, in our DFT code, in which at least one calculation stopped for want of memory: 673 s on 16 vCPUs (AMD EPYC).", "r²SCAN with spin–orbit coupling Fermi sheets at 295 K, with their orbits in a magnetic field, in our DFT code (16 atoms): 420 s on 16 vCPUs (Intel Xeon).", "r²SCAN Fermi sheets at 295 K, for the sum over their triangles, in our DFT code (16 atoms): 1,599 s on 16 vCPUs (AMD EPYC).", "PBEsol Fermi sheets at 295 K, for the sum over their triangles, in our DFT code (16 atoms): 269 s on 16 vCPUs (Intel Xeon).", "LAK Fermi sheets at 295 K, for the sum over their triangles, in our DFT code (16 atoms): 131 s on 16 vCPUs (AMD EPYC).", "HSE06 Fermi sheets at 295 K, for the sum over their triangles, in our DFT code (16 atoms): 183 s on 16 vCPUs (AMD EPYC).", "r²SCAN with spin–orbit coupling Fermi sheets at 295 K, for the sum over their triangles, in our DFT code, in which at least one calculation stopped for want of memory: 516 s on 16 vCPUs (Intel Xeon).", "r²SCAN with spin–orbit coupling Fermi sheets at 295 K, for the sum over their triangles, in our DFT code (16 atoms): 238 s on 32 vCPUs (AMD EPYC)."]}